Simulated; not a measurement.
{"step": "Ti(N(CH3)2)3* → Ti(N(CH3)2)2* + N(CH3)2*", "face": "TiSi(210)", "about": "Part of a network of reactions for the thermal atomic layer deposition of TiSi on itself. The slab was cut from the crystal at rev-vdW-DF2's lattice (a = 6.520, b = 3.632, c = 4.994 Å), and is 8.2 Å thick, with its lowest 56% of atoms held and Si outermost. In rev-vdW-DF2 it had the lowest surface energy of 38 endings of 9 low-index faces that aren't polar, each in its smallest cell, at chemical potentials midway between those of the film's equilibria with its two neighbouring solids. In rev-vdW-DF2's tests of this slab with Cl, CO and an adatom, a finer k-mesh than the energies' moved an energy of adsorption by up to 0.005 eV (0.3%), a wider cell (where the site was the same) by 0.006 eV (0.4%), and more held layers by 0.03 eV (1.6%), where the percentages are of those energies' mean size.", "method": "Plane-wave PAW DFT in our DFT code. rev-vdW-DF2 made the structures and vibrations, from starts that learned potentials proposed, and r²SCAN+rVV10, optB88-vdW and RPBE are single points on those structures. optB88-vdW is close kin to rev-vdW-DF2, so their agreement shows little, and RPBE has no dispersion, so it binds large fragments too weakly. A star marks what is adsorbed. Each fragment is alone in its cell on a clean face, where a film that grows is crowded and rough. Energies are electronic, with no zero-point energy unless they say so. The slab is Ti64Si64, with its lowest 72 atoms held, in a cell of 1.95 nm² by 27.5 Å, with a dipole correction. Its k-mesh is 2×2 shifted for structures and 2×2 shifted for energies, which are extrapolated from a Gaussian smearing of 0.2 eV. Each energy had a search for lower electronic states. rev-vdW-DF2's also tested for a magnet, and the other methods have spin only where it found one. Wavenumbers are with the slab held still, so by the reduced mass the stretch of a bond to one of its atoms is too low, by up to about half where that atom is much the lighter. Reactants and products are each at their lowest found, and apart, from runs that aren't among those timed here. Atoms count as bonded within 1.22 times the sum of their covalent radii plus 0.1 Å, and hollows of different stacking aren't told apart.", "search": "The learned potential PET-MAD began 18 scans and 40 guesses with the bonds half made, and refined the lowest, which it also tried at 24 other places. Another learned potential climbed from 32 copies of the lowest tops. DFT tried 3 of the lowest paths, and a lower one may exist. Moves between sites and conformers are taken to be faster than the step. One calculator jumped between all these structures, which is the likely cause of any warning on its trajectory's energy.", "known_errors": ["Against 15 barriers of small molecules on Ru, Rh, Ir and NiAl, derived from measurements (three are those of functionals that match molecular beams, one of them RPBE), the mean absolute error was 0.41 eV (46% of the mean size) in rev-vdW-DF2, 0.50 (55%) in r²SCAN+rVV10, 0.35 (39%) in optB88-vdW and 0.16 (18%) in RPBE. On average rev-vdW-DF2 put the 7 from the gas 0.56 eV (77%) too low, the 5 splittings on the surface 0.29 eV (31%) too low and the 3 recombinations 0.28 eV (22%) too high. In rev-vdW-DF2, 29 differences between them of over 0.2 eV (0.87 on average) were 58% off, and 86% had the right sign. So rev-vdW-DF2 missed our pass mark (0.2 eV and 25%, with differences under 50% off and 85% right in sign). RPBE met it. Trends between faces are barely tested. No measured case had a halogen, a precursor or a large ligand, or was on Mo or a silicide.", "In all 26 whole reactions that were checked against tabulated enthalpies (of metal halides, carbonyls and RuO₄), all four methods put the way from the gaseous precursor to the film too far uphill, by a mean 1.6 to 1.9 eV a molecule (47% to 57% of the mean size). Their spread doesn't show this error, and how it's shared among the steps is unknown.", "A random 162 steps were searched again on PET-MAD alone, about three times as hard and from another seed. In rev-vdW-DF2 its top was over 0.1 eV lower (about 14% of a typical barrier) in 24, and that much higher in 11. Only 10 of the lower ones were converged saddles that lead to the products, and those were at most 0.5 eV lower.", "As a test of the program alone, VASP made r²SCAN+rVV10 single points on the same structures for 1099 steps of smaller fragments without spin. Its barriers differed from our DFT code's by a mean 0.004 eV (0.6% of their mean size), and by at most 0.03."], "outcome": "The top is a saddle that was converged on DFT's forces, with a negative curvature along its mode. DFT relaxations from its two sides gave the structures before and after it. Those could stop at 0.05 eV/Å, so either may be a shelf and no true minimum.", "top_above_the_reactants_eV": {"rev-vdW-DF2": 0.94, "r²SCAN+rVV10": 0.96, "optB88-vdW": 0.92, "RPBE": 0.66, "range": "0.30 eV, 34% of their mean size (0.04 eV without RPBE)"}, "reaction_energy_eV": {"rev-vdW-DF2": 0.4, "r²SCAN+rVV10": 0.5, "optB88-vdW": 0.51, "RPBE": 0.48, "range": "0.11 eV, 23% of their mean size (0.11 eV without RPBE)", "signs": "agree"}, "rates": {"about": "By transition-state theory, at kT/h over the highest in free energy of the top and the two sides, with no tunnelling, diffusion or count of equivalent paths. Where two fragments meet, a constant is per site, and is to be multiplied by both coverages. The adsorbate's atoms vibrate harmonically on a rigid slab, with imaginary modes and those under 50 cm⁻¹ raised to that, which understates the entropy of what is loosely bound.", "°C": [200, 300, 400], "forward": {"rev-vdW-DF2_zero_point_change_to_the_top_eV": -0.06, "rev-vdW-DF2_prefactor_over_the_top_at_300_°C_per_s": "8.4e+13", "log10_rate_constant_per_s": {"rev-vdW-DF2": [4.4, 6.2, 7.4], "r²SCAN+rVV10": [4.3, 6.1, 7.3], "optB88-vdW": [4.6, 6.3, 7.5], "RPBE": [7.5, 8.7, 9.5], "range": [3.2, 2.6, 2.2], "range_without_RPBE": [0.3, 0.2, 0.2]}}, "backward": {"rev-vdW-DF2_zero_point_change_to_the_top_eV": -0.02, "rev-vdW-DF2_prefactor_over_the_top_at_300_°C_per_s": "6.5e+13", "log10_rate_constant_per_s": {"rev-vdW-DF2": [8.1, 9.2, 9.9], "r²SCAN+rVV10": [9.1, 10.0, 10.6], "optB88-vdW": [9.5, 10.3, 10.9], "RPBE": [12.0, 12.4, 12.6], "range": [3.9, 3.2, 2.7], "range_without_RPBE": [1.4, 1.1, 1.0]}}}, "in_rev-vdW-DF2": {"apart": {"Ti(N(CH3)2)3*": "Ti to 2 Si and 2 Ti; N to 1 Ti (×2)", "Ti(N(CH3)2)2*": "Ti to 2 Si and 3 Ti; N to 1 Ti (×2)", "N(CH3)2*": "N to 1 Si and 1 Ti"}, "along_the_path": {"before": {"eV_against_the_top_on_the_structures_mesh": -0.94, "parting_Ti1–N15_Å": 2.13, "bonded": "Ti to 2 Si and 2 Ti; N to 1 Ti (×2)"}, "top": {"eV_against_the_top_on_the_structures_mesh": 0.0, "parting_Ti1–N15_Å": 3.58, "bonded": "Ti to 2 Si and 2 Ti; N to 1 Ti (×2)"}, "after": {"eV_against_the_top_on_the_structures_mesh": -0.18, "parting_Ti1–N15_Å": 4.57, "bonded": "Ti to 3 Si and 2 Ti; N to 1 Ti (×2)"}}, "at_the_top": {"bonds_to_the_slab_Å": {"Ti1–Si(s)": [2.63, 2.64], "Ti1–Ti(s)": [2.81, 3.04], "N15–Ti(s)": [1.98], "N24–Ti(s)": [2.21]}, "own_bonds_Å": {"Ti1–N6": 1.91, "C2–N6": 1.46, "N6–C7": 1.45, "C11–N15": 1.46, "N15–C16": 1.46, "Ti1–N24": 2.08, "C20–N24": 1.48, "N24–C25": 1.48}, "bader_charge_e": -0.13, "bader_charges_e": {"Ti1": 1.44, "C2": 0.32, "N6": -1.12, "C7": 0.35, "C11": 0.32, "N15": -1.1, "C16": 0.33, "C20": 0.28, "N24": -1.18, "C25": 0.29}, "work_function_eV": {"clean": 4.58, "with_it": 3.81}, "d_band_centre_of_the_bonded_atoms_when_clean_eV": 1.03, "moment_of_the_cell_μB": 0.62, "largest_move_of_a_slab_atom_Å": 0.41, "wavenumbers_cm-1": "50i 46 63 75 84 87 90 103 111 124 141 173 184 192 196 213 218 228 239 259 278 283 293 304 330 335 413 487 512 557 885 915 923 1009 1015 1029 1049 1051 1054 1087 1095 1098 1101 1109 1137 1188 1197 1229 1372 1373 1376 1395 1397 1400 1404 1407 1413 1419 1420 1424 1427 1430 1431 1439 1446 1456 2845 2851 2856 2860 2864 2876 2889 2895 2899 2905 2912 2924 2928 2940 2943 2978 3001 3015", "structure_Å": "Ti1 0.00 0.00 1.56; C2 -0.23 -0.74 4.19; H3 0.37 -1.53 4.68; H4 0.42 0.15 4.10; H5 -1.06 -0.48 4.87; N6 -0.71 -1.18 2.88; C7 -1.48 -2.40 2.95; H8 -1.92 -2.62 1.97; H9 -0.85 -3.25 3.28; H10 -2.32 -2.30 3.67; C11 2.97 -2.49 2.61; H12 2.31 -3.10 1.98; H13 2.45 -2.30 3.57; H14 3.88 -3.10 2.83; N15 3.34 -1.24 1.95; C16 4.08 -0.43 2.91; H17 3.51 -0.31 3.86; H18 4.30 0.57 2.51; H19 5.04 -0.91 3.18; C20 1.50 2.27 2.52; H21 2.28 1.76 1.92; H22 1.74 3.35 2.54; H23 1.56 1.89 3.56; N24 0.16 2.04 1.94; C25 -0.84 2.67 2.83; H26 -0.73 3.77 2.80; H27 -0.70 2.35 3.88; H28 -1.86 2.42 2.51; Si(s) 1.06 0.37 -0.83; Ti(s) -1.39 -0.47 -0.84; Ti(s) -0.19 2.47 -0.19; Si(s) 0.78 -1.92 -0.06; Ti(s) 3.26 -0.99 -0.01"}}, "notes": ["Whatever has over nine atoms other than H is in a wider cell than the rest. Each energy is taken against its own cell's clean slab."], "run_times": ["a search for a fragment's poses with the learned potential PET-MAD (156 atoms): 1,133 s on 16 vCPUs (Intel Xeon).", "a search for a step's saddles with the learned potential PET-MAD (156 atoms): 2,064 s on 16 vCPUs (AMD EPYC).", "rev-vdW-DF2 search for a saddle and its ends in our DFT code, with the learned potential PET-MAD choosing the steps, 2 runs (156 atoms): 2,855 to 10,699 s each on 16 vCPUs (AMD EPYC, Intel Xeon).", "rev-vdW-DF2 relaxation of a slab in our DFT code (128 atoms): 98 s on 16 vCPUs (AMD EPYC).", "rev-vdW-DF2 single point on a slab in our DFT code, with a search for lower electronic states, 3 runs (128 to 156 atoms): 168 to 893 s each on 16 vCPUs (AMD EPYC, Intel Xeon).", "r²SCAN+rVV10 single point on a slab in our DFT code, with a search for lower electronic states, 2 runs (128 to 156 atoms): 363 to 744 s each on 16 vCPUs (AMD EPYC, Intel Xeon).", "optB88-vdW single point on a slab in our DFT code, with a search for lower electronic states, 2 runs (128 to 156 atoms): 154 to 377 s each on 16 vCPUs (AMD EPYC, Intel Xeon).", "RPBE single point on a slab in our DFT code, with a search for lower electronic states, 2 runs (128 to 156 atoms): 49 to 265 s each on 16 vCPUs (AMD EPYC).", "searches for saddles and their ends with a learned potential, and not DFT (156 atoms): 38 s on one shared H100.", "rev-vdW-DF2 force constants of an adsorbate by finite differences in our DFT code, 5 runs (156 atoms): 2,306 to 9,285 s each on 16 vCPUs (AMD EPYC, Intel Xeon)."]}